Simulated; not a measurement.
{"what": "the Cl 2p, Al 2p and O 1s XPS lines at a defect", "defect": "a vacancy of O", "passivant": "Cl", "place": "1.9 Å into the amorphous Al₂O₃ from interface 1, bixbyite In₂O₃(001) under amorphous Al₂O₃", "stack": "amorphous Al₂O₃ on bixbyite In₂O₃(001)", "model": "The clean cell has 230 atoms and is 10.2 × 10.2 Å in the plane. It repeats 15 Å of bixbyite In₂O₃ and 12 Å of amorphous Al₂O₃, with no vacuum. The periodic stack has 15 Å of bixbyite In₂O₃(001), at its own lattice, and 12 Å of amorphous Al₂O₃, with two abrupt interfaces and no hydrogen. The glass was melted and quenched between the crystal's faces, with springs to keep the crystal whole, on the learned potential NEP89, and then annealed on the learned potential PET-MAD, while a restraint kept the layers from polarising along the normal. This one was chosen from 8 that r²SCAN relaxed, by their energies, gaps, built-in fields and odd coordinations. r²SCAN aged it by keeping whichever of 140 local disturbances lowered it, and relaxed its atoms and its period. It is one model of many possible local structures. The disorder of so small a cell leaves a built-in field of about 0.5 V/nm in the film, in HSE06, which shifts its levels with depth.", "method": "XPS binding energies by ΔSCF in VASP 6.6.1, with plane waves to 420 eV and PAW potentials, in the screened hybrid HSE06, the meta-GGA r²SCAN and the GGA PBEsol, each self-consistent. A binding energy is the total energy with one core electron taken from one atom, less the ground state's, with the atoms held. The valence electrons relax about the hole. The hole is spherical and has no spin, and the other core electrons are frozen, so there are no multiplets, spin–orbit splittings, satellites or widths. The structures were relaxed beforehand in our DFT code's HSE06. The runs have the one k-point (¼, ¼, ¼). The electron leaves the cell, and the hole's periodic images are removed by this study's own solution of Komsa and Pasquarello's model, with the layers' calculated optical permittivities. That leaves a lone hole at its nearest interface, with the thick layer on each side going on for ever, and with any layer of under 8.5 Å between them as it is. No layer has free carriers. The defect has the lowest form that a search found near its site, from starts that were built by rule or proposed by learned potentials. It's named as it was built, and its bonds show what it became. Only a few of the added and near atoms have a hole. Most near ones were picked for a bond to an added atom or for the largest change of their potential in our DFT code, so they aren't typical. Each charge has the spin that a search for lower electronic states found in our DFT code, and keeps it with the hole. Of the charges that stayed at the defect, those given are up to three that HSE06 has lowest as the Fermi level crosses the upper half of the gap of bixbyite In₂O₃, with the one at its top, and the neutral one of a bare O vacancy. None under −4 was tried, and those over +4 only for some impurities and added protons. The defect's own images are removed by that model too, with static permittivities, and its cell is lined up with the clean stack at the far atoms. The PAW files are Al_GW, Cl_GW, In_d and O. VASP's warning from BRMIX comes once, as a charged cell's run starts from neutral atoms' densities, and is harmless there. Where mixing didn't settle, a run went on by direct minimisation, and any error from FEXCP is that first try's.", "known_errors": "Against measurements, this study's HSE06 values (r²SCAN's at metals) were off on average by 0.32 eV (28.4%) in 55 shifts of atoms at interfaces or defects (with the right sign in 50 of the 51 of 0.3 eV or more), 0.33 eV (12.1%) in 16 shifts between layers (with the right sign in 16 of the 16 of 0.3 eV or more) and 0.42 eV (42% of a typical shift of 1 eV) in 38 lines counted from another element's or from a metal's Fermi level. Our marks are 25% with nine right signs in ten for each of the first two groups, and 0.5 eV for the third. By those, the first misses. Without GeO₂'s values, whose miss led us to change Ge's PAW file, the first group was 0.29 eV (26.6%) off, and the first misses. 49 more measured values have no calculated one. A measured peak's assignment to a bonding is itself often inferred, and some were measured on another shell, as Ga's and Ge's 3d. Of the shifts in the first two groups, O's 12 were 0.50 eV (32.1%) off. As a test of the frozen core, HSE06's shifts between gas molecules were set against all-electron ΔSCF in PySCF: Cl 2p was, on average over 2 shifts, 0.04 eV (4%) too large; Al 2p was, on average over 2 shifts, 0.15 eV (12%) off; O 1s was, on average over 15 shifts, 0.02 eV (1%) off. In r²SCAN, a cell of twice the area moved six shifts in three clean stacks by up to 0.04 eV (4% of a shift of 1 eV), and a 4 × 4 mesh of k-points by up to 0.01. A shift between two layers includes this model's interface dipole. Its error can only be judged from the band offsets, which have the functional's own error too. Over this study's defects the size checks average 0.02, 0.03 and 0.07 eV at charges 0, ±1 and ±2 (about 9, 3 and 6% of the initial-state changes), though far-reaching forms have none. At ±3 and ±4, where few have one, the correction for the defect's images averages 0.4 eV (25%). No higher charge has one, so those are the least sure. ", "notes": ["With the defect in charge +1, 4 bonds beyond the defect's own atoms have formed or broken, so the changes include a rearrangement of the stack."], "conventions": "A shift is positive where the binding energy is higher, and counts from a layer's mean line in the clean stack: Al 2p from that of the amorphous Al₂O₃ and O 1s from that of the bixbyite In₂O₃. A mean line is that of the layer's regular inner atoms, with their mean initial state and the mean screening of up to three of them. A shift's initial-state part is that of the core's Kohn–Sham level in the ground state, and its final-state part is the rest, which comes from how the hole is screened. Each binding energy is calculated as a difference from the same line in a gas, and put on an absolute scale by the measured Cl 2p₃/₂ at 207.22 eV in HCl (as given in Jolly, Lawrence Berkeley Laboratory report LBL-2565, 1974, on an old scale that is probably about 0.2 eV low), Al 2p at 79.33 eV in Al(C₅H₇O₂)₃ (as given in Schaaf, Lawrence Berkeley Laboratory preprint LBL-4176, 1975, on an old scale that is probably about 0.2 eV low) and O 1s at 539.9 eV in H₂O (as given in Huang, J. Chem. Theory Comput., 20, 7990, 2024). A shift uses no measured value. The valence edge of bixbyite In₂O₃ is its bulk's, at the layer's middle in the clean stack, in each functional's own bands, and a crystal's includes spin–orbit coupling. Its distance from this cell's last filled level is our DFT code's, with r²SCAN's for PBEsol. A measurement from the Fermi level is higher by that level's height over the edge. An IAO charge is an atom's charge in our DFT code's intrinsic atomic orbitals, in HSE06, without the hole. Atoms keep their numbers in the clean stack. A depth counts from the plane that divides two layers, which an interface's own atoms can lie on either side of. Interface 1 is bixbyite In₂O₃(001) under amorphous Al₂O₃. Interface 2 is bixbyite In₂O₃(001) over amorphous Al₂O₃. Added atoms follow the last. A change is an atom's binding energy with the defect, less its own in the clean stack. Places in Å count from the defect's centre, with z across the layers.", "mean_lines_of_the_clean_stack": [{"line": "O 1s", "layer": "bixbyite In₂O₃", "inner_atoms": 36, "of_which_a_hole_counts_in_the_mean": 3, "shift_eV": "the zero", "O 1s binding energy from the valence edge of bixbyite In₂O₃, eV": {"HSE06": 527.18, "r²SCAN": 527.84, "PBEsol": 528.2}, "standard_deviation_of_their_initial_state_shifts_in_PBEsol_eV": 0.05, "slope_of_the_layer's_initial_state_shifts_along_z_in_PBEsol_eV_per_nm": -0.09, "part of the line that is screening by the other layers, in the continuum model, eV": 0.02}, {"line": "Al 2p", "layer": "amorphous Al₂O₃", "inner_atoms": 26, "of_which_a_hole_counts_in_the_mean": 3, "shift_eV": "the zero", "Al 2p binding energy from the valence edge of bixbyite In₂O₃, eV": {"HSE06": 71.86, "r²SCAN": 72.52, "PBEsol": 72.75}, "standard_deviation_of_their_initial_state_shifts_in_PBEsol_eV": 0.36, "slope_of_the_layer's_initial_state_shifts_along_z_in_PBEsol_eV_per_nm": -0.27, "part of the line that is screening by the other layers, in the continuum model, eV": -0.06}, {"line": "O 1s", "layer": "amorphous Al₂O₃", "inner_atoms": 31, "of_which_a_hole_counts_in_the_mean": 3, "shift_eV": {"HSE06": 1.03, "r²SCAN": 1.11, "PBEsol": 1.05}, "O 1s binding energy from the valence edge of bixbyite In₂O₃, eV": {"HSE06": 528.22, "r²SCAN": 528.95, "PBEsol": 529.25}, "standard_deviation_of_their_initial_state_shifts_in_PBEsol_eV": 0.43, "slope_of_the_layer's_initial_state_shifts_along_z_in_PBEsol_eV_per_nm": -0.27, "part of the line that is screening by the other layers, in the continuum model, eV": -0.06}], "the_same_atoms_in_the_clean_stack": [{"atom": "Al140", "place": "0.9 Å into the amorphous Al₂O₃ from interface 1", "bonds_angstrom": {"O227": 1.722, "O224": 1.758, "O205": 1.787, "O203": 1.794}, "iao_charge": 1.31, "Al 2p shift, eV": {"HSE06": -1.03, "r²SCAN": -1.04, "PBEsol": -0.97}, "parts_of_PBEsol's_shift_eV": {"initial_state": -0.83, "final_state": -0.14}}, {"atom": "O171", "place": "2.2 Å into the amorphous Al₂O₃ from interface 1", "bonds_angstrom": {"Al160": 1.795, "Al156": 1.827, "Al164": 2.053}, "bond_angles_degrees": [89, 112, 156], "iao_charge": -0.9, "O 1s shift, eV": {"HSE06": 0.53, "r²SCAN": 0.61, "PBEsol": 0.56}, "parts_of_PBEsol's_shift_eV": {"initial_state": -0.59, "final_state": 1.15}}], "with_the_defect": [{"charge": "+1", "net_spin_moment_mu_B": 0, "Fermi levels at which our DFT code's HSE06 has it lowest of the charges that stayed at the defect, in eV over the valence edge of bixbyite In₂O₃ where that layer comes nearest, in a gap of 2.6 eV": [0.0, 2.6], "place": "2.1 Å into the amorphous Al₂O₃ from interface 1", "new_bonds_angstrom": {"Al128–O165": 2.17, "Al140–O216": 1.9, "Al140–Cl231": 2.43, "Al143–Cl231": 2.19, "Al164–O221": 1.91}, "broken_bonds_angstrom": {"Al148–O165": 2.59}, "atoms_with_a_hole": [{"atom": "Cl231", "which": "added", "place": "2.1 Å into the amorphous Al₂O₃ from interface 1", "bonds_angstrom": {"Al143": 2.191, "Al140": 2.43}, "bond_angles_degrees": [116], "iao_charge": -0.14, "Cl 2p₃/₂ binding energy from the valence edge of bixbyite In₂O₃, eV": {"HSE06": 196.51, "r²SCAN": 197.19, "PBEsol": 197.41}}, {"atom": "Al140", "which": "bonded to the added Cl", "place": "0.8 Å into the amorphous Al₂O₃ from interface 1", "bonds_angstrom": {"O227": 1.723, "O224": 1.77, "O205": 1.784, "O216": 1.897, "Cl231": 2.43}, "iao_charge": 1.23, "Al 2p shift, eV": {"HSE06": -0.47, "r²SCAN": -0.49, "PBEsol": -0.5}, "parts_of_PBEsol's_shift_eV": {"initial_state": -0.24, "final_state": -0.26}, "change_eV": {"HSE06": 0.55, "r²SCAN": 0.55, "PBEsol": 0.47}, "parts_of_PBEsol's_change_eV": {"initial_state": 0.58, "final_state": -0.11}}, {"atom": "O171", "which": "3.2 Å from the defect's centre", "place": "2.3 Å into the amorphous Al₂O₃ from interface 1", "bonds_angstrom": {"Al160": 1.825, "Al156": 1.838, "Al164": 1.974}, "bond_angles_degrees": [91, 111, 148], "iao_charge": -0.89, "O 1s shift, eV": {"HSE06": 1.05, "r²SCAN": 1.12, "PBEsol": 1.01}, "parts_of_PBEsol's_shift_eV": {"initial_state": -0.12, "final_state": 1.13}, "change_eV": {"HSE06": 0.52, "r²SCAN": 0.52, "PBEsol": 0.46}, "parts_of_PBEsol's_change_eV": {"initial_state": 0.47, "final_state": -0.01}}], "near_atoms_angstrom": {"Cl231": [0.0, 0.0, 0.0], "Al143": [1.45, 1.21, -1.11], "Al140": [-1.24, -1.63, -1.3], "O224": [-1.86, -1.77, 0.35], "O184": [1.11, 0.1, 2.63], "O113": [-0.06, 2.11, -1.98], "O120": [2.09, 1.98, 0.4], "Al164": [1.61, -1.59, 1.84], "O206": [2.4, -0.33, -1.66], "O227": [-1.9, -0.37, -2.27], "O199": [2.95, -0.7, 0.88], "O201": [-1.93, 0.08, 2.53], "Al134": [-2.21, 1.64, 1.61], "O205": [0.13, -2.35, -2.19], "O171": [1.62, -2.8, 0.27], "O176": [-1.44, 2.94, 0.45], "O115": [-3.25, 0.58, 0.54]}, "PBEsol's initial-state changes of the near atoms' lines, with no hole, eV": {"Al143 2p": 0.41, "Al140 2p": 0.58, "O224 1s": 0.31, "O184 1s": 0.24, "O113 1s": 0.4, "O120 1s": 0.28, "Al164 2p": 0.43, "O206 1s": 0.36, "O227 1s": 0.37, "O199 1s": 0.16, "O201 1s": 0.29, "Al134 2p": 0.4, "O205 1s": 0.36, "O171 1s": 0.47, "O176 1s": 0.25, "O115 1s": 0.31}}], "agreement_of_the_functionals_on_the_changes": {"margin": 0.1, "all methods": {"on_each_atom's_sign": {"agree": 2, "disagree": 0}, "on_each_pair's_order": {"agree": 0, "disagree": 0, "too_close_to_tell": 1}}, "r²SCAN against HSE06": {"on_each_atom's_sign": {"agree": 2, "disagree": 0}, "on_each_pair's_order": {"agree": 0, "disagree": 0, "too_close_to_tell": 1}, "mean_difference": 0.0, "mean_absolute_difference_as_percent_of_the_mean_size": 0.0, "mean_absolute_difference_in_changes_between_atoms_as_percent_of_their_mean_size": null}, "PBEsol against HSE06": {"on_each_atom's_sign": {"agree": 2, "disagree": 0}, "on_each_pair's_order": {"agree": 0, "disagree": 0, "too_close_to_tell": 1}, "mean_difference": -0.07, "mean_absolute_difference_as_percent_of_the_mean_size": 13.1, "mean_absolute_difference_in_changes_between_atoms_as_percent_of_their_mean_size": null}}, "median minutes for one hole on 32 CPUs, with each functional starting from the last one's orbitals": {"PBEsol": 3.0, "r²SCAN": 3.9, "HSE06": 19.1}, "run_times": ["single points of the ground state in VASP, in PBEsol, then r²SCAN, then HSE06, 2 runs (230 atoms): 2,183 to 2,770 s each on 32 vCPUs (AMD EPYC, Intel Xeon).", "single points with a core hole in VASP, in PBEsol, then r²SCAN, then HSE06, 14 runs (230 atoms): 1,158 to 3,861 s each on 32 vCPUs (AMD EPYC, Intel Xeon)."]}